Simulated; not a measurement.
{"formula": "ZrTi2Se4", "space_group": "C2/m", "property": "magnetic ordering temperature, exchange couplings and magnons", "method": {"name": "r²SCAN linear response, with a classical Monte Carlo", "program": "The DFT code and UppASD 6.0.2"}, "notes": ["The spins are turned slightly, with all the electrons free to relax, and the energy is mapped on E = −Σ J e·e over pairs of unit vectors, so a positive J favours parallel spins.", "The Curie–Weiss temperature is much rougher than an ordering temperature, and can have the wrong sign where couplings compete.", "A coupling's neighbours are the number of such pairs that an atom of its first site has, on average.", "The remaining notes are on the crystal's structure and ground state.", "Without a U, r²SCAN can turn an insulating sulfide or selenide with moments into a metal, as r²SCAN did GaV₄S₈ in our tests, though most such metals had no gap in HSE06 either.", "r²SCAN can give a metal moments that are too large, or that the real one lacks, and can choose the wrong order."], "caution": "Some of these results are doubtful; see the notes after them.", "structure": {"cell": {"a": 13.911, "b": 3.688, "c": 6.583, "beta": 117.8}, "sites": [["Zr", "2a", 0, 0, 0], ["Ti", "4i", 0.2508, 0, 0.2953], ["Se", "4i", 0.1172, 0, 0.4606], ["Se", "4i", 0.361, 0, 0.0269]], "relaxed_in": "r²SCAN", "starting_structure": "a calculated one from the Alexandria database"}, "values": {"curie_temperature_K": 177, "mean_field_temperature_K": 265, "curie_weiss_temperature_K": 265, "model_keeps_the_order": true, "magnon_bandwidth_meV": 262, "mean_spins_with_what_they_induce_μB": {"Ti": 0.9}, "chief_couplings": [{"pair": "Ti–Ti", "distance_Å": 3.27, "neighbours": 2, "J_meV": 16.1}, {"pair": "Ti–Ti", "distance_Å": 3.69, "neighbours": 2, "J_meV": 4.2}, {"pair": "Ti–Ti", "distance_Å": 4.29, "neighbours": 2, "J_meV": 2.5}, {"pair": "Ti–Ti", "distance_Å": 6.21, "neighbours": 1, "J_meV": 7.8}, {"pair": "Ti–Ti", "distance_Å": 7.22, "neighbours": 2, "J_meV": 3.7}, {"pair": "Ti–Ti", "distance_Å": 7.24, "neighbours": 4, "J_meV": 3.3}, {"pair": "Ti–Ti", "distance_Å": 8.61, "neighbours": 1, "J_meV": 2.5}]}, "ground_state": {"method": "r²SCAN", "program": "dft", "energy_above_hull_meV_per_atom": 37, "magnetic_order": "ferromagnetic"}, "notes_on_the_results": {"notes": ["In this calculation it is a metal. The moment on Zr (0.12 μB) counts as induced, and not as a spin. Induced moments are by Hirshfeld's partitioning.", "All of one atom's couplings add up to: Ti +68.6 meV. The model fades them out between 12 and 24 Å, and each sum is of the faded ones, though the chief couplings are given whole.", "In the model this order is stable against every small turn, so no spiral, canting or other order lies lower.", "Moments this small change their size as they turn, which the model leaves out, so the temperatures may be wrong by a factor of two or more.", "The magnons are from linear spin-wave theory without anisotropy, and the stiffness D of ħω = Dq² is 415 meV Å², the geometric mean of three principal values that run from 200 to 1400. That is an exchange stiffness A of 2.0 pJ/m. But the long waves depend too much on distant couplings for that to be given as a value. The higher magnons would be broadened by the electrons' spin flips. The model holds these small moments at a fixed size, so its magnons may be far off.", "The response is on a k-mesh of 640 points, with a smearing of 0.1 eV.", "A metal's distant couplings converge slowly. In our test on 142 metals of up to 16 atoms, by the force theorem, a k-mesh 1.5 times as fine, with the couplings faded out by 36 Å, changed the mean-field temperature by a median 1%. It changed those stiffnesses and magnon speeds that we would give as values by a median 3%, and one in ten by over 14%, and it reversed the order's stability against small turns in 9 of the metals."]}, "run_times": {"this_property": ["r²SCAN single point (7 atoms, 108 k-points, spin-polarised, light settings): 9 s on 4 vCPUs (AMD EPYC).", "r²SCAN single point with exchange couplings (7 atoms, 640 k-points, spin-polarised): 4.8 min on 16 vCPUs (Intel Xeon).", "UppASD, classical Heisenberg Monte Carlo temperature scan with the model's ground state and spin waves (2 spins and 774 couplings per cell, supercells of some thousands of spins): 6.0 min on 2 vCPUs (AMD EPYC).", "Together these used 90 vCPU-minutes."]}}